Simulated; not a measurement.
{"formula": "Zr2IrAl3", "space_group": "P6_3/mmc", "property": "optical response and colour of a metal", "method": {"name": "r²SCAN", "program": "dft", "known_error": "In our tests on 21 metals, its reflectance near 633 nm missed the measured one by 4 percentage points in the median, but by 19 to 28 in copper, TiN and AuAl₂, and in an earlier test by 38 in VN."}, "notes": ["The spectrum is that of independent particles, without local fields or spin–orbit coupling. The free electrons' damping isn't calculated, but taken as 0.1 eV. The transitions between bands are smeared by 0.1 eV, and their lifetimes, which would smooth peaks and dips, are left out.", "A reflectance is a flat surface's at normal incidence, and the colour is that of its mirror reflection in daylight. They and ε are means over polarisations. The film is free-standing and has that mean ε, and the sunlight is AM1.5G. The sphere is far smaller than the wavelength, and a value for a range is a mean over photon energy.", "These are the figures of the magnetic order that is given, and can change much with that order. The plasma energy and colour can be far off if the moments are false.", "The lowest plasmon is taken as the first energy at which ε₁ rises through zero with an ε₂ under 2, or under 5 if that zero is sharp. The strongest peak of energy loss can lie far higher. Over 8 eV ε₁ often grazes zero, so the plasmon can be many eV wide, and another zero could have counted. Its energy hasn't been tested against measurement.", "The remaining notes are on the crystal's structure and ground state.", "r²SCAN can give a metal moments that are too large, or that the real one lacks, and can choose the wrong order."], "values": {"unscreened_plasma_energy_of_free_electrons_eV": 3.15, "least_unscreened_plasma_energy_over_polarisations_eV": 2.21, "polarisation_of_plasmon_and_onset": "along c", "lowest_plasmon_eV": 18.11, "interband_onset_eV": null, "reflectance_percent": {"450 nm": 46, "550 nm": 51, "633 nm": 53, "650 nm": 54}, "permittivity_at_633_nm": {"ε1": 1.1, "ε2": 20}, "interband_ε2": {"0.5 eV": 40, "0.75 eV": 29, "1 eV": 29, "1.25 eV": 24, "1.5 eV": 25, "2 eV": 20, "3 eV": 16, "5 eV": 9.3}, "colour_CIELAB": {"L*": 76, "a*": 2, "b*": 5, "C*": 5}, "sunlight_absorbed_by_an_opaque_piece_percent": 46, "daylight_through_a_10_nm_film_percent": 25, "width_of_hyperbolic_range_eV": 0.0, "absorption_of_a_small_sphere_in_water_um2_per_um3": {"400 to 700 nm": 14, "700 to 1350 nm": 4.7}, "mean_interband_ε2_from_800_to_2500_nm": 28}, "structure": {"cell": {"a": 5.298, "c": 8.409}, "sites": [["Zr", "4f", "1/3", "2/3", 0.0621], ["Ir", "2a", 0, 0, 0], ["Al", "6h", 0.833, 0.666, 0.25]], "relaxed_in": "r²SCAN", "starting_structure": "a calculated one, made by putting other elements into a structure from the Materials Project or the Crystallography Open Database and relaxing it with the learned potential PET-OMat"}, "ground_state": {"method": "r²SCAN", "program": "dft", "energy_above_hull_meV_per_atom": 11, "magnetic_order": "ferromagnetic"}, "notes_on_the_results": {"notes": ["The free electrons' plasma energy is 3.15 eV (2.2 across c and 4.5 along c). The plasmon is given for light polarised along c, where the crystal conducts best. That polarisation's ε₁ first rises through zero at 1.25 eV, but with an ε₂ of 23 that is too damped to count as a plasmon. The lowest zero that is sharp, or has little loss, is the plasmon at 18.11 eV.", "For light polarised along c, the ε₂ of the transitions between bands is already over 1 at 0.3 eV, the lowest energy that is looked at, so no onset is given. A clear window, in which it stays under 1 just above the plasmon, is looked for only where the plasmon lies under 5 eV.", "At 633 nm, by axis, ε is 2.1 + 19i across c and −0.80 + 23i along c. Depending on the polarisation, it reflects 51% across c and 57% along c, a contrast of 6 points.", "The absorption of a small sphere of it in water has no strong, clear peak between 0.5 and 5 eV, but rises to 50 μm² per μm³ by 5 eV. The sphere's plasmon needs ε₁ near −3.5 and a small ε₂.", "From 4.50 eV to 5.93 eV, ε₁ is negative for one polarisation and positive for another, and that is the widest of several such stretches. But to count as hyperbolic it has to be larger in size than ε₂ in both, and no such range is 0.05 eV wide. Within that stretch it comes nearest at 5.04 eV, where ε is 0.65 + 9.0i across c and −0.65 + 9.4i along c."]}, "run_times": {"this_property": ["r²SCAN single point with independent-particle optics (12 atoms, 864 k-points, 144 bands, k·p interpolation between the k-points, spin-polarised): 64 s on 16 vCPUs (AMD EPYC)."]}}